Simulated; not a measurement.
{"formula": "Zr5Bi", "space_group": "Cmmm", "property": "Bader charges", "method": {"name": "r²SCAN, with Bader's analysis of the density", "program": "our DFT code", "known_error": "In our tests on over 100 crystals, our DFT code's and VASP's mean charges of an element differed by 0.01 e in the median, and by about 0.3 e at most, in perchlorates, where our DFT code's match a calculation with all the electrons."}, "notes": ["Sites are numbered by element in the order of the structure's list, and are given only where an element's atoms differ by 0.05 e or more.", "A Bader charge is not an oxidation state: in a salt it's usually smaller, and in an alloy it also counts how the atoms share the space.", "Our own script averages the atoms' charges, and gives any maximum of the density on a bond between two like atoms of a non-metal or metalloid to those atoms.", "Electrons between the atoms, as in an electride, count as an atom's unless the density has a maximum there.", "The values leave out spin–orbit coupling."], "caution": "The crystal's structure or ground state is in some doubt; see the notes after the results.", "values": {"mean_charges_e": {"Zr": 0.3, "Bi": -1.5}, "charges_of_unlike_sites_e": {"Zr1": 0.47, "Zr2": 0.26, "Zr3": 0.26}, "mean_basin_volumes_Å3": {"Zr": 21.5, "Bi": 32.6}}, "structure": {"cell": {"a": 4.455, "b": 14.46, "c": 4.344}, "sites": [["Zr", "2a", 0, 0, 0], ["Zr", "4i", 0, 0.3296, 0], ["Zr", "4j", 0, 0.17, 0.5], ["Bi", "2c", 0.5, 0, 0.5]], "relaxed_in": "r²SCAN", "starting_structure": "a calculated one from the Alexandria database"}, "ground_state": {"method": "r²SCAN", "program": "our DFT code", "energy_above_hull_meV_per_atom": 54, "magnetic_order": "ferromagnetic"}, "notes_on_the_results": {"notes": ["The remaining notes are on the crystal's structure and ground state.", "DFT often gives a metal weak moments that the real one lacks, so this one's may not be real."]}, "run_times": {"this_property": ["Our DFT code, r²SCAN single point with Bader charges (6 atoms, 672 k-points, spin-polarised): 28 s on 16 vCPUs (AMD EPYC)."]}}